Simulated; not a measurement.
{"material": "ZnO with Be on 25% of the cation sites, as a (0001) film at +3% biaxial strain", "series": ["ZnO with n Be on cation sites, in a cell of 48 formula units, as a film at +3% strain: the number n changes", "ZnO with 12 Be on cation sites, in a cell of 48 formula units, as a film: the strain changes", "ZnO with 12 X on cation sites, in a cell of 48 formula units, as a film at +3% strain: the element X changes"], "method": "Plane-wave PAW DFT in our DFT code, with static nuclei, in a neutral periodic cell of 48 formula units, Zn36Be12O48. Structures were searched with the learned potential PET-MAD, which also proposed the steps, and relaxed on r²SCAN+rVV10's forces at the k-point (¼, ¼, ¼). Values in r²SCAN, PBEsol and LDA are each relaxed again in that functional, on its own lattice, and HSE06's are single points on the r²SCAN+rVV10 structures. Energies, gaps and charges are taken on four k-points that include Γ, after a search for lower electronic states, which also tries spin in the main method, and in the others if the gap is narrow. A gap is between the last filled and the first empty level there, a defect's included. The smooth cutoff is centred at 570 eV, or 510 eV in HSE06. The film is a bulk cell with no surfaces, whose plane is held at this strain from the same composition's stress-free wurtzite phase (positive is tensile). Its height is free. The cations are in one fixed quasi-random arrangement. Coordinations are Hoppe's effective ones, with their weighted bond lengths. The layered structure is the wurtzite's own cell, relaxed with each column's mean buckling held at zero, so it needn't be a minimum. Two cells' levels are lined up by the mean electrostatic potential at their O atoms. There is no vibrational, surface or interface energy.", "known_errors": ["The checks against measurements give mean differences, for r²SCAN+rVV10 unless another method is named. Our marks were set beforehand. A value's is in brackets, and changes between compositions or stresses have to be within 50% of their size, with 80% going the right way.", "The lattice constant a, against AlScN and GaScN films: 0.8% off on 13 values (mark 1%); the changes are 31% off; 9 of 9 go the right way. This met our marks.", "The ratio c/a, against AlScN, AlBN, GaScN and ZnMgO films: 0.9% off on 20 values (mark 1.5%); the changes are 33% off; 12 of 12 go the right way. This met our marks.", "The HSE06 gap, against AlScN, AlBN, AlYN and ZnMgO films: 12% off on 13 values (mark 10%); the changes are 39% off; 7 of 8 go the right way. This missed our marks.", "The dopant's share past which rock salt is lower than wurtzite, against where it first appears in films: 33% off on 4 values (mark 25%). This missed our marks. It's 49% against 35 to 40% in AlScN, 37% against 58% in ZnMgO, and 19% against 30% in AlCrN.", "Other dopants weren't checked, nor the effects of vacancies or strain.", "VASP's r²SCAN+rVV10 differs by 1% on 7 energies (of 339 meV per formula unit on average).", "In undoped crystals, on 33 energies (of 350 meV per formula unit on average), the differences from the RPA are 3% for r²SCAN+rVV10, 5% for r²SCAN, 9% for PBEsol, 6% for LDA and 4% for HSE06.", "A doped cell's stress-free phases are searched twice, the second time harder. So a lower form may remain.", "Another quasi-random arrangement of the dopants changed 36 energies between phases by 5% on average, and 27 meV per formula unit at most."], "energy_over_the_wurtzite_phase_meV_per_formula_unit": {"layered hexagonal (held flat)": {"r²SCAN+rVV10": 156.3, "r²SCAN": 152.0, "PBEsol": 157.8, "LDA": 172.4, "HSE06": 166.7, "methods_agree_on_the_sign": "yes"}}, "lowest_of_these": {"r²SCAN+rVV10": "wurtzite", "r²SCAN": "wurtzite", "PBEsol": "wurtzite", "LDA": "wurtzite", "HSE06": "wurtzite"}, "changes": {"from": "ZnO with Be on 25% of the cation sites, as a (0001) film at 0% biaxial strain", "the layered hexagonal (held flat) phase's energy over the wurtzite phase's, in meV per formula unit": {"r²SCAN+rVV10": -79.1, "r²SCAN": -71.8, "PBEsol": -73.5, "LDA": -84.8, "HSE06": -65.2, "methods_agree_on_the_sign": "yes"}, "the wurtzite phase's gap, in eV": {"r²SCAN+rVV10": -0.02, "r²SCAN": -0.01, "PBEsol": -0.01, "LDA": -0.01, "HSE06": -0.04, "methods_agree_on_the_sign": "too close to tell"}, "the wurtzite phase's last filled and first empty levels, in eV": {"HSE06": [-0.13, -0.17]}}, "phases": {"wurtzite": {"search": "PET-MAD relaxed 17 starts, of which 17 kept this phase, and r²SCAN+rVV10 refined 1.", "r²SCAN+rVV10": {"a_A": 3.181, "c_A": 4.832, "c_over_a": 1.519, "mean_u": 0.3935, "least_and_most_buckling_of_a_column_A": [0.42, 0.77], "volume_per_cation_site_A3": 21.18, "by_element": {"Zn": {"coordination": 4.0, "bond_A": 1.981, "bader_charge_e": 1.29}, "Be": {"coordination": 3.9, "bond_A": 1.705, "bader_charge_e": 1.77}, "O": {"coordination": 3.4, "bond_A": 1.866, "bader_charge_e": -1.41}}, "mean_stress_in_the_plane_GPa": 7.3}, "r²SCAN": {"a_A": 3.19, "c_A": 4.849}, "PBEsol": {"a_A": 3.185, "c_A": 4.853}, "LDA": {"a_A": 3.146, "c_A": 4.798}, "gap_eV": {"r²SCAN+rVV10": 2.07, "r²SCAN": 2.11, "PBEsol": 1.55, "LDA": 1.68, "HSE06": 3.38}}, "layered hexagonal (held flat)": {"r²SCAN+rVV10": {"a_A": 3.181, "c_A": 4.703, "c_over_a": 1.478, "mean_u": 0.5, "least_and_most_buckling_of_a_column_A": [0.0, 0.0], "volume_per_cation_site_A3": 20.61, "by_element": {"Zn": {"coordination": 3.8, "bond_A": 1.961, "bader_charge_e": 1.31}, "Be": {"coordination": 3.0, "bond_A": 1.605, "bader_charge_e": 1.76}, "O": {"coordination": 2.7, "bond_A": 1.785, "bader_charge_e": -1.42}}, "mean_stress_in_the_plane_GPa": -1.5}, "r²SCAN": {"a_A": 3.19, "c_A": 4.74}, "PBEsol": {"a_A": 3.185, "c_A": 4.731}, "LDA": {"a_A": 3.146, "c_A": 4.658}, "gap_eV": {"r²SCAN+rVV10": 2.17, "r²SCAN": 2.21, "PBEsol": 1.68, "LDA": 1.82, "HSE06": 3.46}, "last_filled_and_first_empty_levels'_shifts_from_the_wurtzite_phase_eV": {"HSE06": [0.1, 0.18]}}}, "r²SCAN+rVV10_structure_of_the_wurtzite_phase": {"cell_A": [[9.544, 0.0, 0.0], [0.0, 11.02, 0.0], [0.0, 0.0, 9.665]], "fractional_positions": {"Zn": "0.0073 0.9883 0.9965; 0.1809 0.2447 0.9911; 0.9966 0.1731 0.2448; 0.1715 0.4255 0.2555; 0.0095 0.9963 0.4988; 0.1802 0.2480 0.5055; 0.0058 0.1636 0.7490; 0.1813 0.4195 0.7390; 0.0010 0.5038 0.0046; 0.0037 0.6713 0.2350; 0.1808 0.9113 0.2465; 0.0051 0.5054 0.4920; 0.1844 0.7487 0.4960; 0.0121 0.6710 0.7596; 0.1879 0.9129 0.7535; 0.3379 0.1634 0.2437; 0.4979 0.4245 0.2460; 0.4849 0.2534 0.5078; 0.3384 0.5048 0.9880; 0.4905 0.7543 0.0067; 0.4960 0.9074 0.2478; 0.4875 0.7471 0.4947; 0.4902 0.9181 0.7538; 0.8258 0.2491 0.0012; 0.6591 0.1770 0.2353; 0.6546 0.0047 0.4949; 0.8299 0.2533 0.4936; 0.6504 0.1713 0.7576; 0.8267 0.4181 0.7455; 0.6560 0.4920 0.0082; 0.8237 0.7527 0.0010; 0.8239 0.9144 0.2432; 0.6540 0.4969 0.4945; 0.8305 0.7494 0.4978; 0.6499 0.6551 0.7464; 0.8247 0.9164 0.7556", "Be": "0.1862 0.7515 0.0069; 0.3482 0.9999 0.0023; 0.4944 0.2407 0.9945; 0.3354 0.0052 0.5078; 0.3387 0.1666 0.7588; 0.4921 0.4106 0.7557; 0.3417 0.6568 0.2531; 0.3385 0.5033 0.5069; 0.3344 0.6672 0.7543; 0.6526 0.0058 0.0097; 0.8318 0.4258 0.2593; 0.6654 0.6596 0.2599", "O": "0.0031 0.9951 0.2020; 0.1707 0.2561 0.1965; 0.0049 0.1700 0.4513; 0.1915 0.4257 0.4646; 0.0064 0.9879 0.7064; 0.1913 0.2386 0.7126; 0.9996 0.1627 0.9545; 0.1670 0.4174 0.9435; 0.9822 0.4928 0.2096; 0.1991 0.7386 0.1825; 0.0072 0.6775 0.4394; 0.1946 0.9252 0.4537; 0.0005 0.5011 0.6964; 0.1929 0.7379 0.6979; 0.0229 0.6886 0.9677; 0.1965 0.9059 0.9590; 0.3392 0.0006 0.1681; 0.4910 0.2607 0.1633; 0.3356 0.1439 0.4438; 0.4721 0.4232 0.4479; 0.3375 0.0244 0.6825; 0.4739 0.2607 0.7094; 0.3529 0.1508 0.9347; 0.4954 0.3940 0.9287; 0.3342 0.5204 0.1897; 0.5000 0.7262 0.2119; 0.3341 0.6416 0.4264; 0.4749 0.9237 0.4521; 0.3534 0.5128 0.6906; 0.4754 0.7435 0.7012; 0.3192 0.6763 0.9276; 0.5005 0.9327 0.9593; 0.6577 0.0038 0.1801; 0.8291 0.2780 0.2060; 0.6549 0.1752 0.4391; 0.8314 0.4234 0.4310; 0.6590 0.0026 0.6961; 0.8294 0.2447 0.6989; 0.6440 0.1585 0.9629; 0.8311 0.4202 0.9463; 0.6819 0.5092 0.2132; 0.8069 0.7378 0.2052; 0.6610 0.6672 0.4315; 0.8296 0.9217 0.4476; 0.6378 0.4797 0.6990; 0.8283 0.7416 0.7042; 0.6559 0.6623 0.9475; 0.8051 0.9306 0.9604"}}, "run_times": ["one phase's search with PET-MAD, and its r²SCAN+rVV10 relaxations in our DFT code, 2 runs (96 atoms): 110 to 216 s each on 8 vCPUs (AMD EPYC, Intel Xeon).", "one phase's r²SCAN+rVV10 relaxations in our DFT code as a clamped film, with starts and steps from PET-MAD (96 atoms): 74 s on 8 vCPUs (Intel Xeon).", "one route's r²SCAN+rVV10 relaxations and elastic bands in our DFT code, with starts and steps from PET-MAD (96 atoms): 573 s on 8 vCPUs (Intel Xeon 6975P-C).", "r²SCAN+rVV10 single points in our DFT code, with a search for lower electronic states and Bader charges (96 atoms): 366 s on 8 vCPUs (AMD EPYC 9755).", "the phases, bands and saddle relaxed again in r²SCAN, in our DFT code, with steps from PET-MAD (96 atoms): 1,033 s on 8 vCPUs (AMD EPYC 9755).", "r²SCAN single points in our DFT code, with a search for lower electronic states (96 atoms): 95 s on 8 vCPUs (AMD EPYC 9755).", "the phases, bands and saddle relaxed again in PBEsol, in our DFT code, with steps from PET-MAD (96 atoms): 580 s on 8 vCPUs (AMD EPYC 9755).", "PBEsol single points in our DFT code, with a search for lower electronic states (96 atoms): 61 s on 8 vCPUs (AMD EPYC 9755).", "the phases, bands and saddle relaxed again in LDA, in our DFT code, with steps from PET-MAD (96 atoms): 348 s on 8 vCPUs (AMD EPYC 9755).", "LDA single points in our DFT code, with a search for lower electronic states (96 atoms): 84 s on 8 vCPUs (AMD EPYC 9755).", "HSE06 single points in our DFT code, with a search for lower electronic states (96 atoms): 29 s on one H100."]}